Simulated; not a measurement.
{"series": "Ions by the loss of Cl from MCl(OSiMe3), in the gas", "what_changes": "the central atom, M", "about": "These values are gathered from the members' own records, and the series may have further members that aren't given here. A pair of members is compared in the methods that have both. The methods disagree on it if two put it in opposite orders, each by more than any stated margin, and it's otherwise too close to tell if one is within that margin. Signs are counted likewise. A percentage is null where the mean size is within the margin. Agreement between methods doesn't show that they're right.", "quantities": [{"quantity": "the threshold at 0 K of dissociative attachment, with the electron on what is lost, in eV", "methods_and_checks": ["A threshold is the least energy that an electron has to bring for the parts at rest, with no barrier or resonance calculated, and a negative one means that the step gives out energy. Single points in PySCF, in a triple-zeta basis with diffuse functions (quadruple zeta for CCSD(T)), on ωB97X-D3(BJ) structures, with a shared spin–orbit shift and, unless the value is vertical, zero-point energy. A member may never have been made. Each ion has the lowest form that any start reached. Other isomers weren't searched for, and may lie lower. Thresholds of attachment aren't checked against measurements."], "members": [{"member": "e⁻ + MgCl(OSiMe3) → Mg(OSiMe3) + Cl⁻", "ωB97M-V": 1.28, "PBE0-D3(BJ)": 1.13, "r²SCAN-D4": 1.15, "B2GP-PLYP-D3(BJ)": 1.19, "CCSD(T)": 1.26}, {"member": "e⁻ + AlCl(OSiMe3) → Al(OSiMe3) + Cl⁻", "ωB97M-V": -0.75, "PBE0-D3(BJ)": -0.43, "r²SCAN-D4": -0.27, "B2GP-PLYP-D3(BJ)": -0.52, "CCSD(T)": -0.58}, {"member": "e⁻ + SeCl(OSiMe3) → Se(OSiMe3) + Cl⁻", "ωB97M-V": -0.95, "PBE0-D3(BJ)": -0.83, "r²SCAN-D4": -0.88, "B2GP-PLYP-D3(BJ)": -0.94, "CCSD(T)": -0.9}, {"member": "e⁻ + TeCl(OSiMe3) → Te(OSiMe3) + Cl⁻", "ωB97M-V": -0.9, "PBE0-D3(BJ)": -0.78, "r²SCAN-D4": -0.84, "B2GP-PLYP-D3(BJ)": -0.87, "CCSD(T)": -0.84}], "agreement": {"margin": 0.05, "all methods": {"on_each_member's_sign": {"agree": 4, "disagree": 0}, "on_each_pair's_order": {"agree": 5, "disagree": 0, "too_close_to_tell": 1}}, "PBE0-D3(BJ) against ωB97M-V": {"on_each_member's_sign": {"agree": 4, "disagree": 0}, "on_each_pair's_order": {"agree": 5, "disagree": 0, "too_close_to_tell": 1}, "mean_difference": 0.102, "mean_absolute_difference_as_percent_of_the_mean_size": 18.3, "mean_absolute_difference_in_changes_between_members_as_percent_of_their_mean_size": 20.6}, "r²SCAN-D4 against ωB97M-V": {"on_each_member's_sign": {"agree": 4, "disagree": 0}, "on_each_pair's_order": {"agree": 5, "disagree": 0, "too_close_to_tell": 1}, "mean_difference": 0.12, "mean_absolute_difference_as_percent_of_the_mean_size": 19.1, "mean_absolute_difference_in_changes_between_members_as_percent_of_their_mean_size": 26.9}, "B2GP-PLYP-D3(BJ) against ωB97M-V": {"on_each_member's_sign": {"agree": 4, "disagree": 0}, "on_each_pair's_order": {"agree": 5, "disagree": 0, "too_close_to_tell": 1}, "mean_difference": 0.045, "mean_absolute_difference_as_percent_of_the_mean_size": 9.3, "mean_absolute_difference_in_changes_between_members_as_percent_of_their_mean_size": 14.3}, "CCSD(T) against ωB97M-V": {"on_each_member's_sign": {"agree": 4, "disagree": 0}, "on_each_pair's_order": {"agree": 5, "disagree": 0, "too_close_to_tell": 1}, "mean_difference": 0.065, "mean_absolute_difference_as_percent_of_the_mean_size": 7.7, "mean_absolute_difference_in_changes_between_members_as_percent_of_their_mean_size": 8.5}}}, {"quantity": "the threshold at 0 K of dissociative ionisation, in eV", "methods_and_checks": ["A threshold is the least energy that an electron has to bring for the parts at rest, with no barrier or resonance calculated, and a negative one means that the step gives out energy. Single points in PySCF, in a triple-zeta basis with diffuse functions (quadruple zeta for CCSD(T)), on ωB97X-D3(BJ) structures, with a shared spin–orbit shift and, unless the value is vertical, zero-point energy. A member may never have been made. Each ion has the lowest form that any start reached. Other isomers weren't searched for, and may lie lower. The check that follows covers only the members that are marked as within it. On 16 measured thresholds of dissociative ionisation (of halomethanes, three hydrides and three carbonyls), ωB97M-V is off by a mean of 0.25 eV (2.1%), which passes the limit of 3% that was set beforehand, as do its trends."], "members": [{"member": "e⁻ + MgCl(OSiMe3) → Mg(OSiMe3)⁺ (rearranged) + Cl + 2 e⁻", "note": "Mg(OSiMe3)⁺ has 1 new Mg–C contact at a bonding distance (2.19 Å) and 1 new Mg–Si contact at a bonding distance (2.57 Å). So this value isn't comparable with an intact ion's.", "ωB97M-V": 11.8, "PBE0-D3(BJ)": 11.72, "r²SCAN-D4": 11.76, "B2GP-PLYP-D3(BJ)": 11.8, "CCSD(T)": 11.83}, {"member": "e⁻ + AlCl(OSiMe3) → Al(OSiMe3)⁺ + Cl + 2 e⁻", "ωB97M-V": 11.48, "PBE0-D3(BJ)": 11.53, "r²SCAN-D4": 11.59, "B2GP-PLYP-D3(BJ)": 11.44, "CCSD(T)": 11.54}, {"member": "e⁻ + SeCl(OSiMe3) → Se(OSiMe3)⁺ + Cl + 2 e⁻", "ωB97M-V": 10.69, "PBE0-D3(BJ)": 10.64, "r²SCAN-D4": 10.61, "B2GP-PLYP-D3(BJ)": 10.55, "CCSD(T)": 10.71}, {"member": "e⁻ + TeCl(OSiMe3) → Te(OSiMe3)⁺ + Cl + 2 e⁻", "ωB97M-V": 10.62, "PBE0-D3(BJ)": 10.56, "r²SCAN-D4": 10.5, "B2GP-PLYP-D3(BJ)": 10.47, "CCSD(T)": 10.59}], "agreement": {"margin": 0.05, "all methods": {"on_each_member's_sign": {"agree": 4, "disagree": 0}, "on_each_pair's_order": {"agree": 6, "disagree": 0}}, "PBE0-D3(BJ) against ωB97M-V": {"on_each_member's_sign": {"agree": 4, "disagree": 0}, "on_each_pair's_order": {"agree": 6, "disagree": 0}, "mean_difference": -0.035, "mean_absolute_difference_as_percent_of_the_mean_size": 0.5, "mean_absolute_difference_in_changes_between_members_as_percent_of_their_mean_size": 9.2}, "r²SCAN-D4 against ωB97M-V": {"on_each_member's_sign": {"agree": 4, "disagree": 0}, "on_each_pair's_order": {"agree": 6, "disagree": 0}, "mean_difference": -0.0325, "mean_absolute_difference_as_percent_of_the_mean_size": 0.8, "mean_absolute_difference_in_changes_between_members_as_percent_of_their_mean_size": 16.9}, "B2GP-PLYP-D3(BJ) against ωB97M-V": {"on_each_member's_sign": {"agree": 4, "disagree": 0}, "on_each_pair's_order": {"agree": 6, "disagree": 0}, "mean_difference": -0.0825, "mean_absolute_difference_as_percent_of_the_mean_size": 0.7, "mean_absolute_difference_in_changes_between_members_as_percent_of_their_mean_size": 12.7}, "CCSD(T) against ωB97M-V": {"on_each_member's_sign": {"agree": 4, "disagree": 0}, "on_each_pair's_order": {"agree": 6, "disagree": 0}, "mean_difference": 0.02, "mean_absolute_difference_as_percent_of_the_mean_size": 0.3, "mean_absolute_difference_in_changes_between_members_as_percent_of_their_mean_size": 6.5}}}, {"quantity": "the threshold at 0 K of dissociative attachment, with the electron on what remains, in eV", "methods_and_checks": ["A threshold is the least energy that an electron has to bring for the parts at rest, with no barrier or resonance calculated, and a negative one means that the step gives out energy. Single points in PySCF, in a triple-zeta basis with diffuse functions (quadruple zeta for CCSD(T)), on ωB97X-D3(BJ) structures, with a shared spin–orbit shift and, unless the value is vertical, zero-point energy. A member may never have been made. Each ion has the lowest form that any start reached. Other isomers weren't searched for, and may lie lower. Thresholds of attachment aren't checked against measurements."], "members": [{"member": "e⁻ + MgCl(OSiMe3) → Mg(OSiMe3)⁻ + Cl", "ωB97M-V": 3.39, "PBE0-D3(BJ)": 3.29, "r²SCAN-D4": 3.44, "B2GP-PLYP-D3(BJ)": 3.38, "CCSD(T)": 3.33}, {"member": "e⁻ + SeCl(OSiMe3) → Se(OSiMe3)⁻ + Cl", "ωB97M-V": 0.62, "PBE0-D3(BJ)": 0.76, "r²SCAN-D4": 0.74, "B2GP-PLYP-D3(BJ)": 0.59, "CCSD(T)": 0.53}, {"member": "e⁻ + TeCl(OSiMe3) → Te(OSiMe3)⁻ + Cl", "ωB97M-V": 0.69, "PBE0-D3(BJ)": 0.8, "r²SCAN-D4": 0.8, "B2GP-PLYP-D3(BJ)": 0.69, "CCSD(T)": 0.63}], "agreement": {"margin": 0.05, "all methods": {"on_each_member's_sign": {"agree": 3, "disagree": 0}, "on_each_pair's_order": {"agree": 2, "disagree": 0, "too_close_to_tell": 1}}, "PBE0-D3(BJ) against ωB97M-V": {"on_each_member's_sign": {"agree": 3, "disagree": 0}, "on_each_pair's_order": {"agree": 2, "disagree": 0, "too_close_to_tell": 1}, "mean_difference": 0.05, "mean_absolute_difference_as_percent_of_the_mean_size": 7.4, "mean_absolute_difference_in_changes_between_members_as_percent_of_their_mean_size": 8.7}, "r²SCAN-D4 against ωB97M-V": {"on_each_member's_sign": {"agree": 3, "disagree": 0}, "on_each_pair's_order": {"agree": 3, "disagree": 0}, "mean_difference": 0.0933, "mean_absolute_difference_as_percent_of_the_mean_size": 6.0, "mean_absolute_difference_in_changes_between_members_as_percent_of_their_mean_size": 2.5}, "B2GP-PLYP-D3(BJ) against ωB97M-V": {"on_each_member's_sign": {"agree": 3, "disagree": 0}, "on_each_pair's_order": {"agree": 3, "disagree": 0}, "mean_difference": -0.0133, "mean_absolute_difference_as_percent_of_the_mean_size": 0.9, "mean_absolute_difference_in_changes_between_members_as_percent_of_their_mean_size": 1.1}, "CCSD(T) against ωB97M-V": {"on_each_member's_sign": {"agree": 3, "disagree": 0}, "on_each_pair's_order": {"agree": 3, "disagree": 0}, "mean_difference": -0.07, "mean_absolute_difference_as_percent_of_the_mean_size": 4.5, "mean_absolute_difference_in_changes_between_members_as_percent_of_their_mean_size": 1.1}}}]}